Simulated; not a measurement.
{"formula": "Ta6W", "space_group": "R-3", "property": "plasma frequency and Fermi velocity", "method": {"name": "r²SCAN", "program": "The DFT code and BoltzTraP2 26.3.1", "known_error": "In our tests on 28 metals, its plasma frequencies missed the measured ones by 13% in the median and were mostly too high, most of all in the magnets Fe and FeSn, at 1.7 and 2.6 times the measured."}, "notes": ["BoltzTraP2 interpolated the bands from 6882 irreducible k-points. The sums over the Fermi surface are at 300 K, without spin–orbit coupling. The plasma frequency is Drude's, unscreened. All electrons are taken to have one mean free path λ, which isn't calculated. Correlations that make electrons heavier are left out."], "caution": "The crystal's structure or ground state is in some doubt; see the notes after the results.", "structure": {"cell": {"a": 12.265, "c": 2.85}, "sites": [["Ta", "18f", 0.0473, 0.2361, 0.6789], ["W", "3a", 0, 0, 0]], "relaxed_in": "r²SCAN", "starting_structure": "a calculated one from the Alexandria database"}, "values": {"plasma_frequency_eV": 6.71, "rms_fermi_velocity_1e5_m_per_s": 5.46, "resistivity_times_mean_free_path_1e-16_ohm_m2": 6.47, "lowest_plasma_frequency_eV": 6.52, "highest_plasma_frequency_eV": 6.81, "resistivity_times_mean_free_path_along_best_axis_1e-16_ohm_m2": 6.42, "resistivity_times_mean_free_path_along_worst_axis_1e-16_ohm_m2": 6.58}, "ground_state": {"method": "r²SCAN", "program": "dft", "energy_above_hull_meV_per_atom": 20, "magnetic_order": "none"}, "notes_on_the_results": {"notes": ["The plasma frequency is 6.81 eV in the ab plane and 6.52 along c, with a root mean square of 6.71. On their own k-mesh, these sums have 1.02 states per eV and atom at the Fermi level.", "The resistivity times λ is 6.42 × 10⁻¹⁶ Ω m² in the ab plane and 6.58 along c, with a harmonic mean of 6.47.", "The remaining notes are on the crystal's structure and ground state.", "Another structure of this formula, one built by analogy with a form of Ta₆Mo, in space group C2/m, lies 13 meV per atom below the crystal."]}, "run_times": {"this_property": ["r²SCAN single point with band energies (7 atoms, 448 k-points, bands at 122 k-points): 25 s on 4 vCPUs (AMD EPYC).", "r²SCAN single point with band energies, 12 runs (7 atoms, 448 k-points): from 8 s (bands at 354 k-points) to 26 s (bands at 1,128 k-points) on 16 vCPUs (AMD EPYC), summing to 3.3 min.", "BoltzTraP2, band interpolation and Boltzmann transport, 4 runs (7 atoms, 9 bands): from 10 s (122 irreducible k-points) to 39 s (2,256 irreducible k-points) on 4 vCPUs (AMD EPYC), summing to 75 s.", "BoltzTraP2, band interpolation and Boltzmann transport (7 atoms, 9 bands, 6,882 irreducible k-points): 2.2 min on 32 vCPUs (Intel Xeon).", "Together these used 2.2 vCPU-hours."]}}